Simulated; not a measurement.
{"formula": "Sc2Ga5Al", "space_group": "Pbam", "property": "plasma frequency and Fermi velocity", "method": {"name": "r²SCAN", "program": "The DFT code and BoltzTraP2 26.3.1", "known_error": "In our tests on 28 metals, its plasma frequencies missed the measured ones by 13% in the median and were mostly too high, most of all in the magnets Fe and FeSn, at 1.7 and 2.6 times the measured."}, "notes": ["BoltzTraP2 interpolated the bands from 2376 irreducible k-points. The sums over the Fermi surface are at 300 K, without spin–orbit coupling. The plasma frequency is Drude's, unscreened. All electrons are taken to have one mean free path λ, which isn't calculated. Correlations that make electrons heavier are left out."], "values": {"plasma_frequency_eV": 5.92, "rms_fermi_velocity_1e5_m_per_s": 7.69, "resistivity_times_mean_free_path_1e-16_ohm_m2": 12.0, "lowest_plasma_frequency_eV": 5.85, "highest_plasma_frequency_eV": 6.03, "resistivity_times_mean_free_path_along_best_axis_1e-16_ohm_m2": 11.7, "resistivity_times_mean_free_path_along_worst_axis_1e-16_ohm_m2": 12.2}, "structure": {"cell": {"a": 5.742, "b": 11.493, "c": 4.085}, "sites": [["Sc", "4g", 0.2418, 0.1273, 0], ["Ga", "2b", 0, 0, 0.5], ["Ga", "4g", 0.2422, 0.3775, 0], ["Ga", "4h", 0.0046, 0.7472, 0.5], ["Al", "2d", 0, 0.5, 0.5]], "relaxed_in": "r²SCAN", "starting_structure": "a calculated one from the Alexandria database"}, "ground_state": {"method": "r²SCAN", "program": "dft", "energy_above_hull_meV_per_atom": 0, "magnetic_order": "none"}, "notes_on_the_results": {"notes": ["The plasma frequency is 6.03 eV along a, 5.87 along b and 5.85 along c, with a root mean square of 5.92. On their own k-mesh, these sums have 0.38 states per eV and atom at the Fermi level.", "The resistivity times λ is 11.7 × 10⁻¹⁶ Ω m² along c, 12.1 along a and 12.2 along b, with a harmonic mean of 12.0."]}, "run_times": {"this_property": ["r²SCAN single point with band energies, 10 runs (16 atoms, 180 k-points): from 12 s (bands at 64 k-points) to 59 s (bands at 1,188 k-points) on 16 vCPUs (AMD EPYC), summing to 5.4 min.", "BoltzTraP2, band interpolation and Boltzmann transport, 5 runs (16 atoms, 8 bands): from 6 s (64 irreducible k-points) to 37 s (2,376 irreducible k-points) on 4 vCPUs (AMD EPYC), summing to 78 s.", "Together these used 91 vCPU-minutes."]}}